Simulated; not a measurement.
{"formula": "Li8USe6", "space_group": "R-3", "property": "Bader charges", "method": {"name": "r²SCAN, with Bader's analysis of the density", "program": "our DFT code", "known_error": "In our tests on over 100 crystals, our DFT code's and VASP's mean charges of an element differed by 0.01 e in the median, and by about 0.3 e at most, in perchlorates, where our DFT code's match a calculation with all the electrons."}, "notes": ["A Bader charge is not an oxidation state: in a salt it's usually smaller, and in an alloy it also counts how the atoms share the space.", "Our own script averages the atoms' charges, and gives any maximum of the density on a bond between two like atoms of a non-metal or metalloid to those atoms.", "The values leave out spin–orbit coupling.", "The remaining notes are on the crystal's structure and ground state.", "A partly filled 5f shell has several states in r²SCAN, and a calculation can end in one that is up to 0.1 eV per atom above the lowest, with another gap and another ranking of the magnetic orders.", "The ground state's moments on uranium are the spins alone, without the orbital moments that spin–orbit coupling brings. The real moments on uranium, and their order, may be quite different, or they may vanish.", "r²SCAN puts the filled 5f levels of uranium too high and the empty ones too low, so the real gap may be much wider than r²SCAN's.", "With spin–orbit coupling a gap in r²SCAN is usually too narrow, so it needn't be nearer the real one than the gap without.", "r²SCAN can choose the wrong magnetic order, or give one to a crystal that really has none."], "caution": "The crystal's structure or ground state is in some doubt; see the notes after the results.", "values": {"mean_charges_e": {"Li": 0.89, "U": 2.01, "Se": -1.52}, "mean_basin_volumes_Å3": {"Li": 3.8, "U": 20.6, "Se": 41.6}}, "structure": {"cell": {"a": 7.186, "c": 20.177}, "sites": [["Li", "6c", 0, 0, 0.3364], ["Li", "18f", 0.0071, 0.3486, 0.8769], ["U", "3a", 0, 0, 0], ["Se", "18f", 0.0047, 0.3271, 0.0809]], "relaxed_in": "r²SCAN", "starting_structure": "a calculated one from the Alexandria database"}, "ground_state": {"method": "r²SCAN", "program": "our DFT code", "energy_above_hull_meV_per_atom": 9, "magnetic_order": "antiferromagnetic", "kind_of_order_is_decided_in_this_method": false}, "notes_on_the_results": {"notes": ["The remaining notes are on the crystal's structure and ground state.", "The magnetic order is undecided, since the states that were compared may fill their orbitals differently.", "In its magnetic order, a distortion strains the crystal by up to 0.2%, which is averaged out in the structure that is given.", "The ground state's band edges weren't searched for again with spin–orbit coupling, so its gap with that may be too wide."]}, "run_times": {"this_property": ["Our DFT code, r²SCAN single point with Bader charges (30 atoms, 200 k-points, spin-polarised): 5.0 min on 16 vCPUs (Intel Xeon)."]}}